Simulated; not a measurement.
{"film": "amorphous In–Ga–Zn oxide (In:Ga:Zn = 1:2:1)", "defect": "one F in place of an O", "method": "Plane-wave PAW DFT in our DFT code, at the one k-point (¼, ¼, ¼) and at the film's own fixed lattice. r²SCAN found the structures, with the middle of a smooth cutoff at 330 eV in the searches and then at 540 eV. HSE06, DD-PBE0 and HISS are single points at those structures, at 510 eV. DD-PBE0 has 1/ε∞ = 0.287 of exact exchange, by the film's calculated ε∞, and HISS is a double range-separated hybrid. An even number of electrons was relaxed without spin, and then tested for a lower magnetic state in r²SCAN, but not in the hybrids. \"HSE06, relaxed\" is no single point, but has each structure converged again in HSE06. At each charge DFT relaxed starting structures about the site. Where a first round of those gave a form of the wanted sort, with an even number of electrons, a learned potential proposed more. The lowest form of that sort was taken, which needn't be the lowest in the cell. Where hops were searched, it then settled, step by step, into any lower minimum that it reaches with its charge kept, either over less than 0.2 eV or, if that minimum is no hop away, by a way no higher than its lowest hop. The film wasn't annealed about it. At +1 it's the ion F⁻ at the chosen O's site, or within 2.5 Å of it. At −1, r²SCAN searched for a form that traps two further electrons on metals, of which one lies within 4.2 Å of that site or of the ion. Where there is none, or the level (+1/−1) lies over the conduction edge, it's a shallow donor as far as this search shows, and any such trap is at most metastable. Its starts had the ion at or beside its site, so that form and level are for an ion that has had no time to diffuse away. Parting into a neutral vacancy and a distant ion is often lower, and is estimated apart, where both were calculated. That adds the vacancy's formation energy to that of the added ion that is its cell's lowest in r²SCAN, with no interaction or barrier. Charge 0 wasn't searched, since all three traps of one electron that we tested gave it to the band in a larger cell. A formation energy has the Fermi level at the same method's conduction edge, counts F from ½F₂ and O from ½O₂ at rest, and has Kumagai and Oba's correction for a charge's images. A level (q/q′) is the Fermi level at which those charges' lowest forms tie. Unless they say otherwise, levels are counted from the same method's conduction edge in the perfect cell, with its atoms at rest, so a positive one is in the band. The valence edge is that cell's highest filled level, and a level under it means that the holes would rather be in the band. Two charges' forms may lie at different places, and what is calculated from both then includes the energy of that move. A site that has no such form, as one that traps nothing, has no value. Two sites that lead to one form count once. Each quantity is over the sites that have it in all the methods shown, if there are at least four, and a method that lacks over a fifth of its sites isn't shown. Any groups are by the metals about the defect's anion, or for a level or a filling about the O that was taken out.", "film's_making": "The film is modelled by 8 cubic, periodic and stoichiometric cells of 171 atoms, with no surface and no hydrogen of their own. A learned potential cooled each from a melt, at 10 K/ps from 1,900 to 700 K, at no pressure. r²SCAN relaxed the cells to zero pressure, though a cube keeps a shear stress of about 1 GPa, and aged them: it put a vacancy (neutral, and +2) or a proton at each O, or a hydride beside each metal atom, relaxed, undid that and relaxed again, and kept any form that was over 0.04 eV lower with no O–O or metal–metal bond. A wider search can still find lower ones. A sputtered or ALD film isn't made so, and its structure may differ.", "known_errors": {"levels": "At 30 sites of ten such defects in three compositions, r²SCAN's search was repeated with up to twice the starts and other random shakes. Of their 55 forms, 51 kept their energy within 0.05 eV. The other four differed by 0.3 to 0.5 eV (20 to 35% of r²SCAN's mean gap), two each way, so a search can miss a lower form. The two that fell were among the five traps beside F or Cl, so the level (+1/−1) may well be too high, there by 0.15 eV. In cells four times as large, relaxed again in r²SCAN at the lower cutoff and with no new search, 55 formation energies moved by 0.13 eV, and 39 levels by 0.12 (root mean squares; both about 9% of that gap). Those of charged added O, of two holes and of two trapped electrons moved by up to 0.5. At the same structures, 16 r²SCAN levels differed in VASP by 0.04 eV, and 47 formation energies by 0.08 (root mean squares; 3 and 6% of that gap). From each method's conduction edge, 27 two-electron levels of added O, and of N, F or Cl in an O's place, lay on average 0.60 eV higher in r²SCAN than in the RPA with G₀W₀'s edge, and 0.42 higher in HSE06 (20 and 14% of G₀W₀'s gap). DD-PBE0's and HISS's differed from the RPA's by 2 and 4% of it (root mean squares)."}, "lab_check": {"levels": "No energy or level of this defect in an amorphous film was compared with a measurement, so those and their trends with composition are unchecked. In crystals, the enthalpies of making ZnF₂ and GaF₃ from their metals' oxides and F₂, with O₂ given off, were compared with measured ones, at 298 K and with r²SCAN's harmonic modes. HSE06's were 2.5% off (0.05 eV for each F; a root mean square), within our bar of 0.2 eV, r²SCAN's and DD-PBE0's 3%, and HISS's 6%. In crystalline In₂O₃ and ZnO, r²SCAN's search found no form that traps further electrons. That agrees with measured films of In₂O₃ and (Mg,Zn)O, in which F is a shallow donor, though most of their F gives no carrier. HSE06's gap of amorphous InGaZnO₄ is 21% under measured ones, and DD-PBE0's and HISS's are 8 to 9% over."}, "density_g/cm³": 5.66, "sites": "16 in 8 cells, each an O that was chosen at random, apart from its cell's others", "of_which_are_in_a_lower_form_of_their_cell,_to_which_the_defect_led,_and_needn't_be_typical": 1, "of_which_had_their_hops_searched,_and_so_could_settle_lower": 15, "mean_gap_eV": {"r²SCAN": 1.59, "HSE06": 2.74, "DD-PBE0": 3.8, "HISS": 3.67, "HSE06, relaxed": 2.79}, "sites_with_a_form_from_r²SCAN's_search,_by_charge": {"+1": 16, "−1": 16}, "sites_with_both_even_charges,_by_the_stablest_at_the_conduction_edge": {"r²SCAN": {"+1": 16}, "HSE06": {"+1": 16}, "DD-PBE0": {"+1": 12, "−1": 4}, "HISS": {"+1": 12, "−1": 4}, "HSE06, relaxed": {"+1": 16}}, "the level (+1/−1) from the conduction edge, in eV": {"sites": 16, "mean": {"r²SCAN": 0.74, "HSE06": 0.55, "DD-PBE0": 0.13, "HISS": 0.29, "HSE06, relaxed": 0.51}, "standard_deviation": {"r²SCAN": 0.22, "HSE06": 0.24, "DD-PBE0": 0.24, "HISS": 0.26, "HSE06, relaxed": 0.23}, "least": {"r²SCAN": 0.39, "HSE06": 0.18, "DD-PBE0": -0.25, "HISS": -0.09, "HSE06, relaxed": 0.15}, "most": {"r²SCAN": 1.16, "HSE06": 1.02, "DD-PBE0": 0.61, "HISS": 0.81, "HSE06, relaxed": 0.97}, "note": "At 10 of the 16 the trap is shallow in r²SCAN, and a larger cell may not hold it."}, "the formation energy at charge +1, in eV": {"sites": 16, "mean": {"r²SCAN": -1.01, "HSE06": -0.8, "DD-PBE0": -0.38, "HISS": -0.48, "HSE06, relaxed": -0.76}, "standard_deviation": {"r²SCAN": 0.26, "HSE06": 0.27, "DD-PBE0": 0.27, "HISS": 0.29, "HSE06, relaxed": 0.27}, "least": {"r²SCAN": -1.48, "HSE06": -1.23, "DD-PBE0": -0.8, "HISS": -0.88, "HSE06, relaxed": -1.19}, "most": {"r²SCAN": -0.67, "HSE06": -0.44, "DD-PBE0": 0.0, "HISS": -0.05, "HSE06, relaxed": -0.4}}, "the formation energy at charge −1, in eV": {"sites": 16, "mean": {"r²SCAN": 0.46, "HSE06": 0.3, "DD-PBE0": -0.12, "HISS": 0.11, "HSE06, relaxed": 0.26}, "standard_deviation": {"r²SCAN": 0.33, "HSE06": 0.35, "DD-PBE0": 0.35, "HISS": 0.4, "HSE06, relaxed": 0.34}, "least": {"r²SCAN": -0.07, "HSE06": -0.19, "DD-PBE0": -0.6, "HISS": -0.44, "HSE06, relaxed": -0.23}, "most": {"r²SCAN": 1.24, "HSE06": 1.2, "DD-PBE0": 0.81, "HISS": 1.14, "HSE06, relaxed": 1.14}, "HSE06's_mean_by_the_metals": {"GaZn": "0.44 at 4 sites", "InGa": "0.23 at 3 sites"}, "note": "At 10 of the 16 the trap is shallow in r²SCAN, and a larger cell may not hold it."}, "the Fermi level at which the ion at charge +1 would take two electrons and part into a neutral vacancy and a distant ion, from the conduction edge, in eV": {"sites": 12, "mean": {"r²SCAN": 0.7, "HSE06": 0.51, "DD-PBE0": 0.08, "HISS": 0.22, "HSE06, relaxed": 0.47}, "standard_deviation": {"r²SCAN": 0.22, "HSE06": 0.24, "DD-PBE0": 0.25, "HISS": 0.26, "HSE06, relaxed": 0.24}, "least": {"r²SCAN": 0.33, "HSE06": 0.07, "DD-PBE0": -0.36, "HISS": -0.25, "HSE06, relaxed": 0.05}, "most": {"r²SCAN": 1.03, "HSE06": 0.86, "DD-PBE0": 0.42, "HISS": 0.53, "HSE06, relaxed": 0.82}, "note": "Those that have it needn't be typical."}, "the energy of filling the same site's vacancy from ½F₂, from charge 0 to +1, with electrons at the conduction edge, in eV": {"sites": 12, "mean": {"r²SCAN": -4.75, "HSE06": -4.35, "DD-PBE0": -4.0, "HISS": -4.42, "HSE06, relaxed": -4.32}, "standard_deviation": {"r²SCAN": 0.4, "HSE06": 0.44, "DD-PBE0": 0.45, "HISS": 0.51, "HSE06, relaxed": 0.44}, "least": {"r²SCAN": -5.23, "HSE06": -4.78, "DD-PBE0": -4.44, "HISS": -4.98, "HSE06, relaxed": -4.74}, "most": {"r²SCAN": -4.09, "HSE06": -3.59, "DD-PBE0": -3.23, "HISS": -3.53, "HSE06, relaxed": -3.56}, "note": "Those that have it needn't be typical."}, "the energy of filling the same site's vacancy from ½F₂, from charge +2 to +1, with electrons at the conduction edge, in eV": {"sites": 12, "mean": {"r²SCAN": -4.66, "HSE06": -4.7, "DD-PBE0": -5.21, "HISS": -5.41, "HSE06, relaxed": -4.73}, "standard_deviation": {"r²SCAN": 0.42, "HSE06": 0.45, "DD-PBE0": 0.44, "HISS": 0.44, "HSE06, relaxed": 0.45}, "least": {"r²SCAN": -5.42, "HSE06": -5.49, "DD-PBE0": -6.0, "HISS": -6.15, "HSE06, relaxed": -5.53}, "most": {"r²SCAN": -4.13, "HSE06": -4.07, "DD-PBE0": -4.6, "HISS": -4.86, "HSE06, relaxed": -4.09}, "note": "Those that have it needn't be typical."}}